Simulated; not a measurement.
{"formula": "Sc3NiCu2Al3", "space_group": "P-62m", "property": "electric field gradients and quadrupole couplings", "method": {"name": "r²SCAN", "program": "our DFT code", "known_error": "In our tests on 74 crystals, 83 quadrupole couplings of various elements lay typically 10% from the measured ones, and within 25% four times in five, though small ones can be far off."}, "notes": ["The gradients are for atoms at rest. Vzz is the tensor's principal value of largest size. A coupling is the size of eQVzz/h, for the isotope's tabulated quadrupole moment Q (Stone, IAEA, INDC(NDS)-0833, 2021).", "The gradient at Ni is less sure than the known error says. In our repeats of gradients over 0.3 × 10²¹ V/m² that passed our other checks, our DFT code's and VASP's sizes differed by over a quarter at 17 of 48 sites of Ni and 12 of 44 of Ir, against 4% of all others."], "caution": "Some of these results are doubtful; see the notes after them.", "values": {"sites": {"Sc": {"Vzz_1e21_V_per_m2": 0.83, "asymmetry": 0.9, "isotope": "45Sc", "quadrupole_coupling_size_MHz": 4.42, "highest_NQR_line_MHz": 0.865}, "Ni": {"Vzz_1e21_V_per_m2": 3.27, "asymmetry": 0.0, "isotope": "61Ni", "quadrupole_coupling_size_MHz": 12.8, "highest_NQR_line_MHz": 6.41}, "Cu": {"Vzz_1e21_V_per_m2": 4.92, "asymmetry": 0.0, "Vzz_axis": "along c", "isotope": "63Cu", "quadrupole_coupling_size_MHz": 26.2, "highest_NQR_line_MHz": 13.1}, "Al": {"Vzz_1e21_V_per_m2": 0.54, "asymmetry": 0.36, "isotope": "27Al", "quadrupole_coupling_size_MHz": 1.91, "highest_NQR_line_MHz": 0.561}}}, "structure": {"cell": {"a": 6.943, "c": 3.498}, "sites": [["Sc", "3f", 0.4089, 0, 0], ["Ni", "1a", 0, 0, 0], ["Cu", "2d", "1/3", "2/3", 0.5], ["Al", "3g", 0.7531, 0, 0.5]], "relaxed_in": "r²SCAN", "starting_structure": "a calculated one from the Open Quantum Materials Database"}, "ground_state": {"method": "r²SCAN", "program": "our DFT code", "energy_above_hull_meV_per_atom": 0, "magnetic_order": "none"}, "notes_on_the_results": {"notes": ["By Löwdin's projections, Cu's d orbitals hold 9.66 electrons, and dxy + dx²−y² − (dxz + dyz)/2 − dz² is −0.01, with z along the axis of Vzz. These counts move charge from anions to cations, so they compare only between sites with like neighbours, and to about 0.03 electron. A positive imbalance makes Vzz more positive, but uneven p orbitals, which aren't counted, often outweigh it.", "At Sc, Ni and Al, a coarser mesh of k-points may change the gradient by up to a quarter, or by 0.04 × 10²¹ V/m² where it is small.", "Where the asymmetry is near 1, Vzz's sign and axis say little."]}, "run_times": {"this_property": ["Our DFT code, r²SCAN single point with electric field gradients (9 atoms, 3,312 k-points): 23 s on 16 vCPUs (AMD EPYC).", "Our DFT code, r²SCAN single point with electric field gradients (9 atoms, 1,458 k-points): 40 s on 4 vCPUs (AMD EPYC).", "Our DFT code, r²SCAN single point (9 atoms, 686 k-points): 28 s on 4 vCPUs (AMD EPYC).", "Together these used 11 vCPU-minutes."]}}